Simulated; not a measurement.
{"reaction": "[Co(H₂O)₆]²⁺ + C₆H₅O⁻ ⇌ [Co(C₆H₅O)(H₂O)₅]⁺ + H₂O", "what": "Binding of C₆H₅O⁻, to give Co(II) with 1 × phenolate, at a net charge of +1", "ligand": {"name": "phenolate", "as_a_neutral_molecule": "C₆H₆O", "SMILES_without_its_movable_protons,_and_with_its_donors_numbered": "[O-:1]c1ccccc1"}, "about": "An equilibrium in water at 25 °C and infinite dilution, of the sort that decides what wet etches, cleans and polishes dissolve and keep in solution. A complex here has one central atom, and is given in its lowest form found, with whatever number of bound waters that has. Ions and ligands are crossed to fill series, so many of these species would really precipitate, polymerise or react further, or form too slowly to be seen, and none of that is considered.", "series": ["Binding of C₆H₅O⁻, to give M(II) with 1 × phenolate, at a net charge of +1", "Binding of L, with a charge of −1, to give Co(II) with 1 × L, at a net charge of +1", "Binding of C₆H₅O⁻, to give Co(II) with n × phenolate, at a net charge of +2 − n"], "method": {"solvent": "There are two models of the water, both inside a continuum. The fuller one gives each solute 12 explicit outer waters, beyond any that are bound to its centre. The other has no outer waters. The continuum has no hydrogen bonds, and hydrates small or highly charged ions too weakly, so without outer waters a reaction that neutralises charge is often too favourable by many powers of ten.", "structures": "The learned potential OrbMol-v2, with a cheap continuum and corrections from DFT, searched the number of bound waters, the donors, the protons' places, the shape and the conformation. The lowest forms were then relaxed in B3LYP-D4 by PySCF, in C-PCM water with SMD's radii, with def2-SVP on H to F, def2-TZVP on heavier atoms (less the main groups' f functions), and diffuse functions on N, chalcogens and halogens. They were ranked by their free energy in ωB97M-V, the main method, less 8 kJ/mol for each bound water, which is our estimate of its gain from outer waters. The lowest was given outer waters, as were any close second and any likely form with one or two more bound waters, which may last only among outer ones. The lowest of those was then taken, by that method and the potential's vibrations, or by DFT's own where those were in doubt. It's used in every method. The model with no outer waters uses the form from which that cluster was begun, which needn't be its own lowest. Except under its clusters, a species is described below as it is with no outer waters.", "outer_waters": "The learned potential searched about 250 arrangements of the outer waters on that form, and B3LYP-D4 relaxed the whole of the likeliest cluster in which the solute keeps its protons and ligands. Its vibrations are from one-sided differences of DFT's forces, less the potential's estimate of their anharmonic error. A solute X has the chemical potential of X(H₂O)₁₂, less that of (H₂O)₁₂ at a twelfth of the liquid's concentration. One minimum so stands for the liquid's many arrangements. Bound waters may come off as it relaxes, which leaves more than 12 outer ones, and those further ones are subtracted at water's own chemical potential. The solute's conformation isn't searched again among the waters, so it may keep an inner hydrogen bond that they would really open. A free ligand, or an ion with only water's ligands, usually has the mean of two or three independent searches. Any CCSD(T) value with outer waters is ωB97M-V's, plus what CCSD(T) changes in the reaction without them, in which each proton is for this counted as H₃O⁺ less H₂O. There is none if a species has another form among the waters.", "free_energies": "All methods share the terms for nuclear motion: a rigid rotor with B3LYP-D4's unscaled harmonic vibrations, from differences of its forces, with Grimme's free-rotor entropy for modes under about 100 cm⁻¹. Small imaginary wavenumbers, which waters' nearly free turns often give, count as real. The terms include the spin's multiplicity and the symmetry number, which for a complex and its clusters is that of its donors on the nearest ideal polyhedron, halved if it's chiral and its ligand isn't. A linear complex has the whole molecule's, if that is larger. Other forms, conformers and orbital degeneracy aren't counted. Solutes are at 1 mol/L, and water is the pure liquid.", "energies": "Final energies are single points by PySCF, in the def2-TZVPD basis with density fitting, in SMD's continuum of water at 25 °C, with SMD18's radii for Br and I and at least 2 Å for each metal. Elements past Kr have def2's scalar-relativistic core potentials, and there is no other relativity, no spin–orbit coupling and no counterpoise correction. The second continuum is C-PCM, with 1.2 times the van der Waals radii (1.32 Å for H, and at least 2.4 Å for metals) and no surface tensions. The values in a vacuum are on the same structures. There most ions with two or more negative charges don't bind their last electrons, which only the basis holds in. Open shells are unrestricted. Several fillings of the centre's open shell were tried where its levels lie close.", "water": "With outer waters, a water molecule's chemical potential is the step from (H₂O)₁₂ to (H₂O)₁₃, by the means of about 16 searches of each. Without them, it's that of one molecule in the continuum, at 55.34 mol/L.", "properties": "Charges, spins and Wiberg's bond orders are of ωB97M-V's orbitals in SMD, in intrinsic atomic orbitals that are built on the free atoms' Hartree–Fock orbitals. The frontier levels are that calculation's too, where the lowest empty one is often a diffuse state, and the dipole is about the centre of mass.", "tests": "Of 464 species that were searched again with twice the starts, 13 came out over 14 kJ/mol lower with outer waters, which is 2.5 powers of ten in a constant, and 13 as much higher. The largest fall was 25 kJ/mol. Of 925 searches of outer waters on ions that had several, 1 ended over 25 kJ/mol above their middle one, or the lower of two. Such a stray is left out, but wouldn't be noticed in a complex with a ligand, which nearly always has only one. In 189 reactions with no outer waters, ωB97M-V/def2-QZVPPD was 2.9 kJ/mol from the main method on average (4.2% of their free energies' mean size). In 189 reactions with no outer waters, ωB97M-V by Psi4 was 0.9 kJ/mol from the main method on average (1.3% of their free energies' mean size).", "runs": "The runs below include those on rival forms, whose warnings needn't apply to the forms that are used."}, "results": [{"model": "with 12 outer waters", "equation": "[Co(H₂O)₆]²⁺ + C₆H₅O⁻ ⇌ [Co(C₆H₅O)(H₂O)₅]⁺ + H₂O", "known_error": "Against 553 binding constants that were measured, or follow from measured constants, ωB97M-V's values with 12 outer waters were 2.5 powers of ten off on average (50% of their mean size), with a mean error of +1.8. The other methods' average misses were: PBE0-D3(BJ) 3.3, r²SCAN-D4 2.9, CCSD(T) 2.5 (on 131). Between like-charged cases that differ only in the ion or the ligand, the 2741 changes were off by 67% of their measured mean size, and 92% of the 1754 of a power of ten or more had the right sign. Within one oxidation state, the 2708 changes were off by 67% of their measured mean size, and 92% of the 1736 of a power of ten or more had the right sign. The check of ωB97M-V, whose marks were 2 powers of ten, 50% and 85%, was missed. For the 270 with a ligand that we class, like this one, as binding by one donor, the mean error was +0.3, with a standard deviation of 1.9. For the 137 with this case's charges, the mean error was +1.3, with a standard deviation of 2.0. For the 52 with this ion, the mean error was +2.8, with a standard deviation of 2.4. Too few have this ligand to give an error for those.", "scatter": "Independent searches of one solute's outer waters scatter by about 6 kJ/mol, which here is a standard deviation of about 1.3 in the value.", "log₁₀ K of binding": {"ωB97M-V": 2.6, "PBE0-D3(BJ)": 3.9, "r²SCAN-D4": 2.5}, "agreement": "The 3 methods agree in sign, and span 1.4, or 54% of ωB97M-V's value. They share the structures and the model of the water, whose errors aren't in that spread."}, {"model": "with no outer waters", "equation": "[Co(H₂O)₆]²⁺ + C₆H₅O⁻ ⇌ [Co(C₆H₅O)(H₂O)₅]⁺ + H₂O", "known_error": "Against 553 binding constants that were measured, or follow from measured constants, ωB97M-V's values with no outer waters were 9.3 powers of ten off on average (185% of their mean size), with a mean error of +9.3. The other methods' average misses were: PBE0-D3(BJ) 10.0, r²SCAN-D4 10.1, LC-ωPBE-D3(BJ) 10.4, CCSD(T) 9.1 (on 188). Between like-charged cases that differ only in the ion or the ligand, the 2741 changes were off by 121% of their measured mean size, and 93% of the 1754 of a power of ten or more had the right sign. Within one oxidation state, the 2708 changes were off by 120% of their measured mean size, and 93% of the 1736 of a power of ten or more had the right sign. The check of ωB97M-V, whose marks were 2 powers of ten, 50% and 85%, was missed. For the 270 with a ligand that we class, like this one, as binding by one donor, the mean error was +6.9, with a standard deviation of 5.1. For the 137 with this case's charges, the mean error was +7.7, with a standard deviation of 4.2. For the 52 with this ion, the mean error was +7.8, with a standard deviation of 5.1. Too few have this ligand to give an error for those.", "log₁₀ K of binding": {"ωB97M-V": 8.9, "PBE0-D3(BJ)": 8.8, "r²SCAN-D4": 9.5, "LC-ωPBE-D3(BJ)": 9.2}, "agreement": "The 4 methods agree in sign, and span 0.7, or 8% of ωB97M-V's value. They share the structures and the model of the water, whose errors aren't in that spread.", "in_another_continuum": {"ωB97M-V in C-PCM": 12.9}}], "free_energy's_parts_kJ_per_mol": {"ωB97M-V energy in a vacuum": -906.5, "ωB97M-V SMD solvation": 840.8, "B3LYP-D4 nuclear motion, with spin and symmetry": 14.8, "total with no outer waters": -50.9, "ωB97M-V change to the model with outer waters": 36.3, "total with 12 outer waters": -14.7}, "species": [{"species": "[Co(H₂O)₆]²⁺", "spin": "quartet", "spins_tried": ["quartet"], "ωB97M-V_⟨S²⟩": 3.754, "coordination_number": 6, "shape": "octahedral", "bonds_to_the_centre": [{"donor": "H₂O", "B3LYP-D4_lengths_Å": [2.112, 2.113, 2.113, 2.126, 2.126, 2.126], "ωB97M-V_bond_orders": [0.16, 0.16, 0.16, 0.16, 0.16, 0.16]}], "ωB97M-V_charges_e": {"Co": 1.44, "H₂O, on average": 0.09}, "ωB97M-V_spin_on_the_centre": 2.8, "most_positive_proton": {"on": "O", "ωB97M-V_charge_e": 0.436, "B3LYP-D4_bond_length_Å": 0.971}, "ωB97M-V_levels_eV": {"highest filled": -10.672, "lowest empty": 0.311}, "ωB97M-V_dipole_D": 8.37, "ωB97M-V_SMD_solvation_energy_kJ_per_mol": -928.8, "B3LYP-D4_zero_point_energy_kJ_per_mol": 384.8, "B3LYP-D4_symmetric_stretch_of_the_bonds_to_the_centre_cm⁻¹": 346, "symmetry_number": 24, "searched": {"relaxations by the learned potential": 396, "constitutions ranked by DFT": 13, "forms that DFT began to relax": 12}, "other_forms": [{"form": "[Co(H₂O)₅]²⁺", "spin": "quartet", "shape": "trigonal bipyramidal", "donors": {"H₂O": 5}, "free_energy_above_it_with_no_outer_waters_kJ_per_mol": {"ωB97M-V": 27.5, "PBE0-D3(BJ)": 23.6, "r²SCAN-D4": 29.8, "LC-ωPBE-D3(BJ)": 21.7}}], "its_clusters_with_outer_waters": [{"hydrogen_bonds_given_to_the_outer_waters": 12, "hydrogen_bonds_taken_from_them": 6, "ωB97M-V_charge_on_them_e": 0.52, "B3LYP-D4_bonds_to_the_centre_Å": {"H₂O": [2.138, 2.142, 2.143, 2.153, 2.156, 2.156]}, "ωB97M-V_chemical_potential_less_that_with_no_outer_waters_kJ_per_mol": -12.3}, {"hydrogen_bonds_given_to_the_outer_waters": 12, "hydrogen_bonds_taken_from_them": 3, "ωB97M-V_charge_on_them_e": 0.63, "B3LYP-D4_bonds_to_the_centre_Å": {"H₂O": [2.072, 2.134, 2.137, 2.148, 2.15, 2.172]}, "ωB97M-V_chemical_potential_less_that_with_no_outer_waters_kJ_per_mol": -23.4}, {"hydrogen_bonds_given_to_the_outer_waters": 12, "hydrogen_bonds_taken_from_them": 4, "ωB97M-V_charge_on_them_e": 0.59, "B3LYP-D4_bonds_to_the_centre_Å": {"H₂O": [2.073, 2.13, 2.151, 2.156, 2.162, 2.167]}, "ωB97M-V_chemical_potential_less_that_with_no_outer_waters_kJ_per_mol": -14.9}]}, {"species": "C₆H₅O⁻", "spin": "singlet", "ωB97M-V_most_negative_donor's_charge_e": -0.88, "ωB97M-V_levels_eV": {"highest filled": -7.288, "lowest empty": 1.332}, "ωB97M-V_dipole_D": 8.32, "ωB97M-V_SMD_solvation_energy_kJ_per_mol": -264.6, "B3LYP-D4_zero_point_energy_kJ_per_mol": 240.1, "symmetry_number": 2, "searched": {"relaxations by the learned potential": 132, "constitutions ranked by DFT": 1, "forms that DFT began to relax": 1}, "its_clusters_with_outer_waters": [{"hydrogen_bonds_given_to_the_outer_waters": 0, "hydrogen_bonds_taken_from_them": 4, "ωB97M-V_charge_on_them_e": -0.35, "ωB97M-V_chemical_potential_less_that_with_no_outer_waters_kJ_per_mol": -30.9}, {"hydrogen_bonds_given_to_the_outer_waters": 0, "hydrogen_bonds_taken_from_them": 4, "ωB97M-V_charge_on_them_e": -0.33, "ωB97M-V_chemical_potential_less_that_with_no_outer_waters_kJ_per_mol": -22.3}, {"hydrogen_bonds_given_to_the_outer_waters": 0, "hydrogen_bonds_taken_from_them": 4, "ωB97M-V_charge_on_them_e": -0.34, "ωB97M-V_chemical_potential_less_that_with_no_outer_waters_kJ_per_mol": -21.6}]}, {"species": "[Co(C₆H₅O)(H₂O)₅]⁺", "spin": "quartet", "spins_tried": ["quartet"], "ωB97M-V_⟨S²⟩": 3.755, "coordination_number": 6, "shape": "octahedral", "opposite_each_other": ["H₂O and H₂O", "H₂O and H₂O", "H₂O and phenolic O of C₆H₅O"], "bonds_to_the_centre": [{"donor": "phenolic O of C₆H₅O", "B3LYP-D4_lengths_Å": [1.963], "ωB97M-V_bond_orders": [0.29]}, {"donor": "H₂O", "B3LYP-D4_lengths_Å": [2.136, 2.172, 2.174, 2.176, 2.178], "ωB97M-V_bond_orders": [0.15, 0.14, 0.14, 0.14, 0.14]}], "ωB97M-V_charges_e": {"Co": 1.41, "C₆H₅O": -0.8, "H₂O, on average": 0.08}, "ωB97M-V_spin_on_the_centre": 2.78, "most_positive_proton": {"on": "O", "ωB97M-V_charge_e": 0.434, "B3LYP-D4_bond_length_Å": 0.971}, "ωB97M-V_levels_eV": {"highest filled": -8.035, "lowest empty": 0.497}, "ωB97M-V_dipole_D": 11.93, "ωB97M-V_SMD_solvation_energy_kJ_per_mol": -321.8, "B3LYP-D4_zero_point_energy_kJ_per_mol": 566.1, "symmetry_number": 4, "searched": {"relaxations by the learned potential": 528, "constitutions ranked by DFT": 27, "forms that DFT began to relax": 19}, "other_forms": [{"form": "[Co(C₆H₅O)(H₂O)₄]⁺", "spin": "quartet", "shape": "trigonal bipyramidal", "donors": {"phenolic O of C₆H₅O": 1, "H₂O": 4}, "free_energy_above_it_with_no_outer_waters_kJ_per_mol": {"ωB97M-V": 13.3, "PBE0-D3(BJ)": 8.6, "r²SCAN-D4": 11.0, "LC-ωPBE-D3(BJ)": 5.8}}], "B3LYP-D4_harmonic_wavenumbers_cm⁻¹": "12 22 53 61 70 86 103 108 118 119 126 132 137 149 151 162 164 207 230 250 284 305 314 366 390 412 430 431 449 462 481 525 534 544 553 570 574 589 627 719 792 842 850 915 994 999 1014 1038 1082 1148 1160 1297 1299 1351 1473 1504 1580 1585 1586 1588 1594 1612 1637 3162 3167 3176 3181 3195 3716 3724 3751 3753 3755 3805 3810 3825 3826 3831", "B3LYP-D4_atoms_Å": "Co 0.000 0.000 0.000; O 0.836 0.370 1.737; C 0.795 -0.503 2.743; C -0.267 -0.486 3.680; C -0.317 -1.416 4.723; C 0.684 -2.384 4.868; C 1.744 -2.405 3.954; C 1.805 -1.482 2.906; H -1.043 0.278 3.580; H -1.149 -1.380 5.433; H 0.640 -3.109 5.684; H 2.539 -3.150 4.057; H 2.642 -1.494 2.203; O -1.799 -0.894 0.833; O 0.738 -2.041 -0.165; O 1.694 0.821 -1.083; O -0.861 1.998 -0.101; O -0.932 -0.296 -1.899; H 1.525 -2.125 -0.727; H -1.957 -1.795 0.508; H -0.515 2.562 0.610; H -0.559 0.204 -2.642; H 1.515 1.693 -1.471; H -1.727 -0.989 1.799; H 1.014 -2.382 0.703; H -0.986 -1.216 -2.204; H -1.825 2.014 0.017; H 2.453 0.962 -0.494", "its_clusters_with_outer_waters": [{"hydrogen_bonds_given_to_the_outer_waters": 8, "hydrogen_bonds_taken_from_them": 6, "ωB97M-V_charge_on_them_e": 0.19, "B3LYP-D4_bonds_to_the_centre_Å": {"phenolic O of C₆H₅O": [2.036], "H₂O": [2.069, 2.19, 2.191, 2.193, 2.217]}, "ωB97M-V_chemical_potential_less_that_with_no_outer_waters_kJ_per_mol": -14.6}], "the_first_cluster's_B3LYP-D4_atoms_Å": "Co 0.000 0.000 0.000; O 0.851 0.388 1.808; C 0.914 -0.533 2.785; C -0.140 -0.673 3.713; C -0.079 -1.645 4.716; C 1.029 -2.493 4.822; C 2.086 -2.349 3.915; C 2.036 -1.380 2.909; H -0.999 0.001 3.644; H -0.908 -1.737 5.424; H 1.072 -3.252 5.606; H 2.964 -2.997 3.992; H 2.871 -1.259 2.213; O -1.727 -1.057 0.903; O 0.982 -1.955 -0.088; O 1.605 1.050 -1.059; O -1.098 1.898 0.045; O -0.923 -0.372 -1.814; H 1.430 -2.210 -0.940; H -1.737 -1.998 0.596; H -0.888 2.360 0.900; H -0.887 0.277 -2.568; H 1.247 1.896 -1.421; H -1.642 -1.108 1.870; H 1.639 -2.077 0.616; H -0.904 -1.280 -2.209; H -2.064 1.688 0.066; H 2.293 1.312 -0.402; O -0.857 1.413 -3.832; H -0.487 2.170 -3.330; H -0.130 1.116 -4.432; O 3.047 1.691 1.151; H 3.868 1.271 1.445; H 2.293 1.145 1.526; O -3.620 0.860 0.225; H -4.040 0.690 -0.632; H -3.121 0.039 0.434; O 2.736 -0.209 -3.232; H 3.700 -0.001 -3.273; H 2.379 0.276 -2.449; O -0.168 2.820 2.402; H 0.573 3.424 2.170; H 0.239 1.917 2.338; O 1.958 -2.651 -2.483; H 2.654 -3.320 -2.555; H 2.338 -1.802 -2.838; O 1.196 0.429 -5.383; H 1.648 1.095 -5.922; H 1.826 0.220 -4.646; O 2.148 4.239 1.659; H 2.069 4.686 0.802; H 2.585 3.378 1.456; O 5.433 0.320 -3.430; H 5.619 1.260 -3.588; H 5.926 0.109 -2.621; O -1.247 -3.534 -0.102; H -1.307 -4.350 0.417; H -0.329 -3.197 0.013; O 0.153 3.192 -1.958; H -0.444 2.913 -1.219; H 0.298 4.144 -1.857; O -0.800 -2.905 -2.828; H -1.062 -3.335 -1.988; H 0.182 -2.940 -2.818"}], "run_times": ["a search by a learned potential (OrbMol-v2, with a cheap continuum), with single points by B3LYP-D4 in C-PCM water in PySCF, 5 runs (3 to 31 atoms): 18 to 1,129 s each on 8 vCPUs (AMD EPYC, Intel Xeon).", "relaxation of the likeliest forms by B3LYP-D4 in C-PCM water, in PySCF, 2 runs (22 atoms): 819 to 1,046 s each on 8 vCPUs (AMD EPYC, Intel Xeon).", "a search by a learned potential (OrbMol-v2, with a cheap continuum), with single points and forces by B3LYP-D4 in C-PCM water in PySCF, 3 runs (22 to 31 atoms): 264 to 1,159 s each on 8 vCPUs (AMD EPYC, Intel Xeon).", "relaxation of the likeliest forms by B3LYP-D4 in C-PCM water, in PySCF, 2 runs (3 to 12 atoms): 17 to 44 s each on 4 vCPUs (AMD EPYC).", "vibrations by B3LYP-D4 in C-PCM water, in PySCF, 2 runs (3 to 12 atoms): 5 to 182 s each on 4 vCPUs (AMD EPYC).", "def2-TZVPD single points in PySCF, in four functionals in SMD water, and in ωB97M-V also in C-PCM and a vacuum, 7 runs (3 to 25 atoms): 11 to 1,947 s each on 4 vCPUs (AMD EPYC, Intel Xeon).", "vibrations by B3LYP-D4 in C-PCM water, in PySCF, 4 runs (16 to 28 atoms): 251 to 1,778 s each on 16 vCPUs (AMD EPYC, Intel Xeon).", "a search of outer waters by a learned potential (OrbMol-v2, with a cheap continuum), 7 runs (48 to 64 atoms): 938 to 1,455 s each on 32 vCPUs (AMD EPYC, Intel Xeon).", "relaxation with outer waters by B3LYP-D4 in C-PCM water, in PySCF, 6 runs (48 to 55 atoms): 527 to 1,806 s each on 16 vCPUs (AMD EPYC, Intel Xeon).", "vibrations with outer waters by B3LYP-D4 in C-PCM water, in PySCF, 17 runs (48 to 64 atoms): 1,474 to 3,637 s each on 32 vCPUs (AMD EPYC, Intel Xeon).", "def2-TZVPD single points in PySCF, in three functionals in SMD water, 6 runs (48 to 55 atoms): 652 to 1,709 s each on 16 vCPUs (AMD EPYC, Intel Xeon).", "relaxation of the likeliest forms by B3LYP-D4 in C-PCM water, in PySCF, 3 runs (28 to 31 atoms): 313 to 2,598 s each on 16 vCPUs (AMD EPYC).", "def2-TZVPD single points in PySCF, in four functionals in SMD water, and in ωB97M-V also in C-PCM and a vacuum, 3 runs (28 atoms): 859 to 1,155 s each on 8 vCPUs (AMD EPYC, Intel Xeon).", "relaxation with outer waters by B3LYP-D4 in C-PCM water, in PySCF (64 atoms): 2,017 s on 32 vCPUs (Intel Xeon).", "def2-TZVPD single points in PySCF, in three functionals in SMD water (64 atoms): 1,554 s on 32 vCPUs (Intel Xeon)."]}